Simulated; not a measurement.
{"formula": "Y4BiAs2", "space_group": "Cmcm", "property": "relaxed structure and formation energy", "method": {"name": "r²SCAN+rVV10", "program": "dft"}, "notes": ["A learned potential took the relaxation's first steps, and DFT finished it. No distortion of lower symmetry was looked for, except any that an order of spins or orbitals brings, so the crystal may be unstable against one.", "The values with spin–orbit coupling rest on a further run, with no atom moved and the spins started along c. All the others leave it out.", "The hull is built from a list of measured and predicted phases of these elements, in the same method. Most of those were relaxed by a learned potential and then loosely by DFT, which in a few left the potential's cell as it was.", "In our tests the cohesive energies of 22 transition metals missed by 0.4 eV per atom on average, and a compound carries its elements' errors in proportion.", "Without spin–orbit coupling, which lowers free atoms of Tl, Pb, Bi and Po, the cohesive energy is too high.", "The states at the Fermi level are averaged over about 0.1 eV.", "A label such as Y1 counts that element's sites, in the structure's order.", "The formation energy is relative to hcp Y (ferromagnetic in r²SCAN+rVV10, unlike the real metal; the moments lower that metal by about 40 meV per Y atom), rhombohedral Bi and grey As.", "Our list of phases has no other structure of this formula, so none was compared."], "caution": "Some of these results are doubtful; see the notes after them.", "values": {"formation_energy_eV_per_atom": -1.358, "energy_above_hull_meV_per_atom": 27, "cohesive_energy_eV_per_atom": 5.08, "band_gap_eV": 0.0, "states_at_fermi_level_per_eV_per_atom": 0.51, "unenhanced_sommerfeld_coefficient_mJ_per_K2_per_mol_of_atoms": 1.2, "density_g_per_cm3": 6.16, "volume_Å3_per_atom": 27.51, "magnetic_order": "ferromagnetic", "kind_of_order_is_decided_in_this_method": false, "net_moment_μB_per_formula_unit": 0.32, "formation_energy_with_spin_orbit_eV_per_atom": -1.35, "band_gap_with_spin_orbit_eV": 0.0, "states_at_fermi_level_with_spin_orbit_per_eV_per_atom": 0.51, "dimensions_of_bonding": 3, "is_polar": false, "nearest_neighbours_Å": {"Y–As": 2.79, "Y–Bi": 3.11}, "neighbours": {"Y1": "4 As at 2.87 Å and 2 Bi at 3.73 Å [YAs₄ square, angles 87 to 93°]", "Y2": "2 As at 2.80 Å (141° apart) and 2 Bi at 3.11 Å [YAs₂Bi₂, with angles of 84, 104 and 141°]", "Y3": "3 As (1 at 2.79 and 2 at 2.85 Å), 2 Bi at 3.25 Å and 1 Y at 3.60 Å", "Bi": "8 Y (2 at 3.11, 4 at 3.25 and 2 at 3.73 Å) [1 more Y at 4.41 Å]", "As": "6 Y at 2.79 to 2.87 Å [AsY₆ octahedron, angles 86 to 94°]"}, "lowest_mixture_of_other_formulas": [{"formula": "Y6BiAs4", "space_group": "Cmcm", "share_of_atoms": 0.786, "formation_energy_eV_per_atom": -1.548, "structure_is_from": "Alexandria"}, {"formula": "Y5Bi3", "space_group": "Pnma", "share_of_atoms": 0.191, "formation_energy_eV_per_atom": -0.889, "structure_is_from": "the Materials Project"}, {"formula": "Y", "share_of_atoms": 0.024}], "energy_above_that_mixture_meV_per_atom": 27}, "structure": {"cell": {"a": 4.172, "b": 13.447, "c": 13.728}, "sites": [["Y", "4a", 0, 0, 0], ["Y", "4c", 0, 0.4362, 0.25], ["Y", "8f", 0, 0.2642, 0.6188], ["Bi", "4c", 0, 0.1081, 0.25], ["As", "8f", 0, 0.3662, 0.0581]], "relaxed_in": "r²SCAN+rVV10", "before_relaxation": {"source": "a calculated one from the Alexandria database", "space_group": "Cmcm", "cell": {"a": 4.203, "b": 13.494, "c": 13.817}, "sites": [["Y", "4a", 0, 0, 0], ["Y", "4c", 0, 0.436, 0.25], ["Y", "8f", 0, 0.264, 0.6185], ["Bi", "4c", 0, 0.1081, 0.25], ["As", "8f", 0, 0.366, 0.0582]]}}, "notes_on_the_results": {"notes": ["Through its 4 As, Y1 shares edges with 4 Y, and corners with 12 Y (Y–As–Y 93 to 179°). Through its 2 As, Y2 shares corners with 10 Y (Y–As–Y 86 to 170°). Through its 3 As, Y3 shares edges with 3 Y, and corners with 9 Y (Y–As–Y 86 to 179°). That count leaves out Bi.", "The magnetic order is undecided, since a rougher run with opposed spins, which are slight within the atomic spheres, ended near or below parallel spins and wasn't followed up. DFT often gives a metal weak moments that the real one lacks, so this one's may not be real."], "on_the_method": {"known_error": "On compounds with a large volume per atom in our tests, it missed measured formation enthalpies by 0.06 eV per atom and volumes by 1.7% on average. Its competing phases and elements may have used any of our builds. Put on one zero, their energies agreed within 0.13 meV per atom in nine of ten, but about one magnetic run in fifty ended in another state."}}, "run_times": {"relaxation_and_ground_state": ["The learned potential PET-MAD, first guess at the structure, which DFT may not use (14 atoms): 12 s on 4 vCPUs (Intel Xeon).", "r²SCAN+rVV10 single point, 2 runs (14 atoms): 16 s (80 k-points, light settings) and 31 s (24 k-points, spin-polarised) on 4 vCPUs (AMD EPYC).", "r²SCAN+rVV10 single point, 10 runs (spin-polarised): from 13 s (14 atoms, 80 k-points, light settings) to 60 s (28 atoms, 48 k-points, light settings) on 16 vCPUs (AMD EPYC), summing to 5.0 min.", "r²SCAN+rVV10 relaxation (14 atoms, 96 k-points, spin-polarised, 5 steps): 30 s on 16 vCPUs (AMD EPYC).", "r²SCAN+rVV10 single point with band energies (14 atoms, 240 k-points, bands at 130 k-points, spin-polarised): 54 s on 16 vCPUs (AMD EPYC).", "r²SCAN+rVV10 single point with density of states (14 atoms, 96 k-points, 768-point k-mesh for the density of states, spin-polarised): 43 s on 16 vCPUs (AMD EPYC).", "r²SCAN+rVV10+SOC single point with density of states (14 atoms, 96 k-points, 768-point k-mesh for the density of states): 2.5 min on 16 vCPUs (AMD EPYC).", "Together these used 2.6 vCPU-hours."]}}